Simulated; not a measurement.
{"formula": "NiIrGe", "space_group": "Pnma", "property": "Bader charges", "method": {"name": "r²SCAN, with Bader's analysis of the density", "program": "our DFT code", "known_error": "In our tests on over 100 crystals, our DFT code's and VASP's mean charges of an element differed by 0.01 e in the median, and by about 0.3 e at most, in perchlorates, where our DFT code's match a calculation with all the electrons."}, "notes": ["A Bader charge is not an oxidation state: in a salt it's usually smaller, and in an alloy it also counts how the atoms share the space.", "Our own script averages the atoms' charges, and gives any maximum of the density on a bond between two like atoms of a non-metal or metalloid to those atoms.", "Electrons between the atoms, as in an electride, count as an atom's unless the density has a maximum there.", "The values leave out spin–orbit coupling."], "caution": "The crystal's structure or ground state is in some doubt; see the notes after the results.", "values": {"mean_charges_e": {"Ni": 0.17, "Ir": -0.75, "Ge": 0.57}, "mean_basin_volumes_Å3": {"Ni": 10.5, "Ir": 17.3, "Ge": 11.3}}, "structure": {"cell": {"a": 5.2, "b": 3.937, "c": 7.637}, "sites": [["Ni", "4c", 0.038, 0.25, 0.216], ["Ir", "4c", 0.1834, 0.25, 0.5628], ["Ge", "4c", 0.195, 0.25, 0.888]], "relaxed_in": "r²SCAN", "starting_structure": "a calculated one from the Alexandria database"}, "ground_state": {"method": "r²SCAN", "program": "our DFT code", "energy_above_hull_meV_per_atom": 71, "magnetic_order": "ferromagnetic", "kind_of_order_is_decided_in_this_method": false}, "notes_on_the_results": {"notes": ["The remaining notes are on the crystal's structure and ground state.", "The magnetic order is undecided, since the lowest states are too close to rank with confidence. DFT often gives a metal weak moments that the real one lacks, so this one's may not be real."]}, "run_times": {"this_property": ["Our DFT code, r²SCAN single point with Bader charges (12 atoms, 672 k-points, spin-polarised): 75 s on 16 vCPUs (AMD EPYC)."]}}